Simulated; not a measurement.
{"formula": "Nb2CuGa3", "space_group": "P6_3/mmc", "property": "orbital make-up of the electronic states", "method": {"name": "r²SCAN, with Löwdin's projections of the states", "program": "our DFT code", "known_error": "In our tests on 61 crystals, our DFT code and VASP agreed within 0.05 eV on a centre and 1 point on a share nine times in ten, but another choice of orbitals often changes a share by 10 to 60% of itself, and typically moves a centre by 0.1 eV, or by 0.3 for an early metal's d and 0.7 for a metal's p."}, "notes": ["Our DFT code projects the states on free atoms' orbitals, made orthogonal by Löwdin's method, and our own script averages over energy, so counts and shares are approximate.", "A shell's centre is the mean energy of the middle 80% of its filled states, over all its element's atoms, and its marks are the means around their 10% and 90% points. Its count includes its share of the bonds, so a formally empty shell has one too.", "Energies are from the Fermi level, and states are counted down to −12 eV, or −17 for Nb 4d, Ga 4s and Ga 4p. A shell may have gaps between its marks, so its centre is a mean and needn't be a level. Weight in a distant band can pull a mark far out, and the centre too.", "Densities of states are of both spins, and are converged to about 5%, except beside narrow peaks and in dips. Those at the Fermi level are averaged over about 0.1 eV, so beside a steep edge they take in its tail.", "The rest of the states lies in shells that aren't named, such as most elements' outer s, or in no orbital, as between the atoms. Most metals' empty p shells aren't projected on, so their neighbours' counts and shares take in part of that weight."], "structure": {"cell": {"a": 5.077, "c": 7.956}, "sites": [["Nb", "4f", "1/3", "2/3", 0.0684], ["Cu", "2a", 0, 0, 0], ["Ga", "6h", 0.83, 0.66, 0.25]], "relaxed_in": "r²SCAN", "starting_structure": "a calculated one from the Alexandria database"}, "values": {"filled_shells": {"Nb 4d": {"electrons_per_atom": 4.3, "centre_eV": -2.11, "lower_mark_eV": -5.6, "upper_mark_eV": -0.6}, "Cu 3d": {"electrons_per_atom": 9.7, "centre_eV": -3.86, "lower_mark_eV": -4.7, "upper_mark_eV": -2.5}, "Ga 4s": {"electrons_per_atom": 0.9, "centre_eV": -7.87, "lower_mark_eV": -11.0, "upper_mark_eV": -3.2}, "Ga 4p": {"electrons_per_atom": 2.4, "centre_eV": -4.28, "lower_mark_eV": -9.1, "upper_mark_eV": -1.4}}, "states_at_the_fermi_level_per_eV_per_atom": 0.21, "mean_states_per_eV_per_atom_in_ranges_from_the_fermi_level": {"−1.5 to 0 eV": 0.58, "−0.3 to 0 eV": 0.29, "0 to 0.3 eV": 0.19, "0 to 1.5 eV": 0.35}, "shares_at_the_fermi_level_percent": {"Nb 4d": 73, "Ga 4p": 16, "Cu 3d": 5, "Ga 4s": 1, "the rest": 4}, "states_at_the_fermi_level_per_eV_per_atom_of_its_element": {"Nb 4d": 0.45, "Cu 3d": 0.068, "Ga 4s": 0.004, "Ga 4p": 0.067}}, "ground_state": {"method": "r²SCAN", "program": "our DFT code", "energy_above_hull_meV_per_atom": 10, "magnetic_order": "none"}, "notes_on_the_results": {"notes": ["Within 1.5 eV of the Fermi level the density of states, per eV and atom and averaged over about 0.1 eV, is highest (1.13) at −1.15 eV. It stays above half of that from −2.58 to −0.93 eV, which reaches beyond those 1.5 eV. Within 1.5 eV of the Fermi level it is lowest (0.17) at +0.10 eV.", "The remaining notes are on the crystal's structure and ground state.", "The crystal lies 10 meV per atom above another structure of this formula, one from our own calculations in space group Cmcm."]}, "run_times": {"this_property": ["Our DFT code, r²SCAN single point with density of states (12 atoms, 320 k-points, 2,025-point k-mesh for the density of states): 16 s on 16 vCPUs (AMD EPYC)."]}}